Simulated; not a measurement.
{"formula": "C12H6MnN2O4", "space_group": "C2/c", "property": "altermagnetism and spin splitting", "method": {"name": "r²SCAN+rVV10", "program": "dft", "known_error": "Its classing of a given order agreed with a second analysis for all 137 antiferromagnets in our tests, so it is as sure as the calculated order and structure."}, "notes": ["The remaining notes are on the crystal's structure and ground state.", "Without a U, the gap in r²SCAN+rVV10 of a compound with moments on an open d shell can be several times too narrow.", "r²SCAN+rVV10 can choose the wrong magnetic order, or give one to a crystal that really has none."], "structure": {"cell": {"a": 12.084, "b": 14.621, "c": 8.944, "beta": 132.87}, "sites": [["Mn", "4e", 0, 0.034, 0.25], ["C", "8f", 0.0604, 0.244, 0.249], ["C", "8f", 0.133, 0.3247, 0.2762], ["C", "8f", 0.1787, 0.0886, 0.7007], ["C", "8f", 0.2022, 0.1626, 0.209], ["C", "8f", 0.2274, 0.2587, 0.7782], ["C", "8f", 0.2405, 0.324, 0.2621], ["O", "8f", 0.1413, 0.0748, 0.7994], ["O", "8f", 0.1569, 0.0347, 0.5727], ["N", "8f", 0.0988, 0.163, 0.2233], ["H", "8f", 0.1104, 0.3882, 0.3131], ["H", "8f", 0.1462, 0.2621, 0.794], ["H", "8f", 0.2261, 0.0964, 0.1823]], "relaxed_in": "r²SCAN+rVV10", "starting_structure": "a measured one from the Crystallography Open Database"}, "values": {"is_altermagnet": false, "largest_spin_moment_within_a_sphere_μB": 4.15}, "ground_state": {"method": "r²SCAN+rVV10", "program": "dft", "energy_above_hull_meV_per_atom": 219, "magnetic_order": "antiferromagnetic"}, "notes_on_the_results": {"notes": ["In the calculated order, spins are opposed in all of the Mn–Mn pairs at 4.58 Å. The real crystal's pattern can be another.", "It isn't an altermagnet, since an inversion takes one spin's atoms to the other's, which makes the two spins' bands the same at every k-point. None of the orders that were searched is one."]}}